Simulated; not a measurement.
{"material": "amorphous Ta₇₃Si₂₇ oxide", "nominal_atomic_percent": {"O": 70.28, "Si": 8.02, "Ta": 21.69}, "how_its_cells_were_made": "The learned potential PET-MAD-S 1.6 cooled 6 melts of about 101 atoms (starting temperature 4300 to 4500 K) at 96 to 99 K/ps, with its pressure corrected to DFT's, to 45% of their starting temperature, and then to 300 K in a few ps. VASP, in r²SCAN+rVV10 without spin, then relaxed each glass's atoms and volume at 0 K. Springs kept the hot anions from pairing. So fast a quench leaves more disorder than a real glass has, and the composition may really crystallise or unmix.", "cell": "Number 3 of 6. One cell's values scatter about the glass's.", "atoms_in_the_cell": {"O": 71, "Si": 8, "Ta": 22}, "structure": {"method": "A learned potential's quench, last relaxed in r²SCAN+rVV10 by our DFT code.", "cubic_cell_side_angstrom": 11.463, "positions_angstrom": {"O": [[3.15, 0.97, 10.39], [5.29, 9.67, 0.47], [1.7, 8.27, 10.05], [11.18, 10.92, 3.94], [7.4, 10.76, 1.07], [5.79, 10.35, 8.84], [4.47, 6.51, 5.96], [7.19, 1.82, 1.77], [9.41, 8.33, 5.6], [8.5, 6.66, 3.47], [1.95, 3.81, 6.9], [10.78, 0.55, 9.92], [8.61, 6.39, 0.92], [2.23, 0.44, 2.79], [7.37, 10.94, 3.53], [8.39, 6.69, 7.65], [1.57, 4.73, 9.49], [11.03, 4.25, 7.97], [1.15, 2.2, 8.82], [6.62, 11.04, 6.31], [10.59, 8.7, 0.27], [5.26, 5.98, 9.3], [9.76, 2.1, 1.4], [0.94, 1.72, 0.2], [6.13, 1.3, 8.15], [9.93, 11.04, 1.12], [7.12, 2.21, 5.36], [4.65, 10.85, 3.05], [8.38, 10.65, 10.2], [3.99, 1.67, 4.3], [4.08, 11.3, 7.06], [6.45, 3.8, 7.36], [0.21, 7.26, 7.62], [10.9, 4.28, 11.46], [6.77, 7.66, 5.32], [1.64, 10.76, 8.62], [1.71, 1.47, 5.49], [5.19, 3.23, 9.64], [7.03, 8.36, 10.18], [3.39, 3.7, 11.2], [6.51, 8.21, 2.51], [0.25, 2.44, 3.13], [7.3, 4.42, 2.43], [10.72, 9.38, 9.15], [0.92, 6.66, 0.45], [2.69, 8.54, 7.47], [5.86, 0.71, 10.83], [0.62, 9.82, 6.55], [8.28, 3.64, 0.11], [7.45, 4.94, 5.31], [7.69, 5.42, 9.86], [9.37, 11.02, 5.85], [4.58, 9.1, 5.7], [10.13, 6.22, 9.69], [9.17, 1.2, 3.81], [4.15, 2.56, 7.22], [4.21, 1.52, 1.58], [2.69, 4.29, 4.39], [1.5, 4.15, 1.49], [2.71, 7.16, 3.88], [5.71, 3.51, 0.56], [1.76, 8.85, 2.07], [10.0, 5.72, 5.91], [5.27, 5.94, 3.14], [6.03, 6.1, 0.56], [5.89, 7.91, 7.7], [4.98, 3.97, 5.18], [0.92, 10.49, 11.2], [2.38, 9.76, 4.52], [0.26, 8.32, 4.21], [3.43, 6.12, 11.4]], "Si": [[5.44, 7.81, 6.18], [5.64, 11.34, 7.57], [1.09, 3.73, 8.27], [1.77, 8.49, 3.65], [7.18, 3.34, 1.24], [5.48, 2.77, 8.13], [3.83, 0.79, 2.96], [6.53, 3.71, 5.72]], "Ta": [[0.94, 8.59, 0.36], [9.18, 5.26, 11.05], [3.17, 2.9, 5.65], [6.91, 6.96, 8.99], [0.86, 0.92, 3.93], [1.27, 0.64, 9.92], [1.82, 5.1, 11.35], [0.02, 2.89, 1.21], [4.92, 5.05, 10.89], [7.88, 0.42, 5.11], [0.92, 8.89, 8.47], [7.05, 6.31, 2.18], [6.54, 10.35, 10.59], [4.48, 1.96, 11.22], [3.0, 9.91, 6.33], [10.33, 6.01, 7.77], [10.18, 10.45, 10.76], [6.08, 9.95, 2.17], [3.93, 5.74, 4.35], [8.42, 6.62, 5.31], [10.72, 9.6, 5.31], [8.69, 0.68, 2.07]]}}, "density": {"method": "The volume that VASP's r²SCAN+rVV10 gave after the learned potential's quench.", "known_error": "It was 4% from the measured density (root mean square) in 45 oxide glasses and dense films.", "g_per_cm3": 5.89}, "thermal_conductivity": {"method": "Calculated by the harmonic theory of Allen and Feldman, in r²SCAN+rVV10 without spin, by our plane-wave PAW DFT code. That relaxed the cell's atoms again at its volume, to 0.003 eV/Å, and found its force constants by perturbation theory, at 500 eV and Γ. They were interpolated to 4×4×4 wavevectors, with the long-ranged forces of the Born charges. A mode's diffusivity sums its couplings to the others by the heat flux, and we gave that sum's delta function a Gaussian's standard deviation of 1.2 meV, which is four spacings of the lower half of the modes. The modes have Bose–Einstein statistics, and the structure is frozen at every temperature. Anharmonicity, the long free paths of sound waves, any electrons' heat and a film's interfaces are left out.", "known_error": "It usually reads low, and it failed its check on films. For about 55 bulk oxide glasses at room temperature, it gave a median 0.8 of the measured value, and 0.65 to 1.1 for eight in ten. About a quarter of those were measured as diffusivities, which we multiplied by our own heat capacities. For 19 oxide and nitride films the median was 0.8 too, but that range was 0.5 to 1.6, and it predicted the changes between one laboratory's films no better than assuming none. In–Zn and In–Ga–Zn oxides read 0.45 to 0.75, and no oxide of Hf or Zr could be checked. Other temperatures are nearly unchecked, and the cold values can be much lower still, as Si₃N₄'s was at 100 K.", "at_300_k_w_per_m_k": 0.579, "along_x_y_and_z_at_300_k_w_per_m_k": [0.566, 0.599, 0.572], "by_temperature_w_per_m_k": {"100 K": 0.316, "150 K": 0.414, "200 K": 0.484, "250 K": 0.537, "300 K": 0.579, "400 K": 0.638, "500 K": 0.674, "600 K": 0.698}}, "dielectric_response": {"method": "Perturbation theory in r²SCAN+rVV10 by our DFT code, on a shifted 2×2×2 mesh, with the ions' part from the harmonic modes at Γ. One soft mode can dominate that part in a cell.", "known_error": "These weren't themselves checked against measurements. In 356 oxide cells both constants were a median 2% above those of a method in VASP, whose static constant erred by about 25% against measured oxides. That one was 1.6 to 1.8 times too high for five of nine films with much La or Zr, and only 0.4 to 0.6 of the four highest measured constants, those of Nb₂O₅, SrTa₂O₆, LaLuO₃ and a bismuth borate.", "electronic_dielectric_constant": 3.51, "static_dielectric_constant": 13.0, "mean_born_charges_e": {"O": -2.25, "Si": 4.0, "Ta": 5.8}}, "run_times": ["r²SCAN+rVV10 relaxation, perturbation theory with a field and Allen–Feldman sums in our DFT code (101 atoms): 682 s on 16 vCPUs (AMD EPYC)."]}